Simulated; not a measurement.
{"formula": "RhPtGa2", "space_group": "P4/mmm", "property": "plasma frequency and Fermi velocity", "method": {"name": "r²SCAN", "program": "Our DFT code and BoltzTraP2 26.3.1", "known_error": "In our tests on 28 metals, its plasma frequencies missed the measured ones by 13% in the median and were mostly too high, most of all in the magnets Fe and FeSn, at 1.7 and 2.6 times the measured."}, "notes": ["BoltzTraP2 interpolated the bands from 810 irreducible k-points. The sums over the Fermi surface are at 300 K, without spin–orbit coupling. The plasma frequency is Drude's, unscreened. All electrons are taken to have one mean free path λ, which isn't calculated. Correlations that make electrons heavier are left out."], "values": {"plasma_frequency_eV": 6.71, "rms_fermi_velocity_1e5_m_per_s": 9.01, "resistivity_times_mean_free_path_1e-16_ohm_m2": 10.7, "lowest_plasma_frequency_eV": 5.24, "highest_plasma_frequency_eV": 8.96, "resistivity_times_mean_free_path_along_best_axis_1e-16_ohm_m2": 6.38, "resistivity_times_mean_free_path_along_worst_axis_1e-16_ohm_m2": 16.2}, "structure": {"cell": {"a": 4.049, "c": 3.459}, "sites": [["Rh", "1a", 0, 0, 0], ["Pt", "1c", 0.5, 0.5, 0], ["Ga", "2e", 0, 0.5, 0.5]], "relaxed_in": "r²SCAN", "starting_structure": "a calculated one from the Alexandria database"}, "ground_state": {"method": "r²SCAN", "program": "our DFT code", "energy_above_hull_meV_per_atom": 91, "magnetic_order": "none"}, "repeats": [{"of": "a sum over the Fermi surface", "report": ["Fermi surface at 300 K, on the structure that our DFT code relaxed, by BoltzTraP2 on VASP's bands in r²SCAN without spin–orbit coupling.", "The plasma frequency is 5.22 eV in the ab plane and 8.94 along c, with a root mean square of 6.69. The root-mean-square velocity is 8.97 × 10⁵ m/s. On its own k-mesh and at 300 K, this sum has 0.30 states per eV and atom at the Fermi level.", "With one mean free path for all electrons, the resistivity times that path is 16.2 × 10⁻¹⁶ Ω m² in the ab plane and 6.39 along c, with a harmonic mean of 10.7.", "Each run chooses its own uniform k-mesh, which here has 9,728 points, so part of any difference from another run may be the mesh's."], "run_times": {"this_calculation": ["BoltzTraP2, band interpolation and Boltzmann transport, 3 runs (4 atoms, 3 bands): from 9 s (135 irreducible k-points) to 15 s (810 irreducible k-points) on 4 vCPUs (AMD EPYC), summing to 34 s."]}}], "notes_on_the_results": {"notes": ["The plasma frequency is 5.24 eV in the ab plane and 8.96 along c, with a root mean square of 6.71. On their own k-mesh, these sums have 0.30 states per eV and atom at the Fermi level.", "The resistivity times λ is 16.2 × 10⁻¹⁶ Ω m² in the ab plane and 6.38 along c, with a harmonic mean of 10.7."]}, "run_times": {"this_property": ["Our DFT code, r²SCAN single point with band energies, 5 runs (4 atoms, 768 k-points): from 7 s (bands at 135 k-points) to 12 s (bands at 320 k-points) on 4 vCPUs (AMD EPYC), summing to 47 s.", "BoltzTraP2, band interpolation and Boltzmann transport, 3 runs (4 atoms, 3 bands): from 12 s (135 irreducible k-points) to 15 s (315 irreducible k-points) on 4 vCPUs (AMD EPYC), summing to 40 s.", "Together these used 5.8 vCPU-minutes."]}}